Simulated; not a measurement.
{"formula": "K4SnO4", "space_group": "P-1", "property": "point defect", "of": {"defect": "O vacancy", "site": ["O", "2i", 0.0327, 0.7964, 0.8787]}, "method": {"name": "r²SCAN supercell at one k-point, searched from several starting structures in PBEsol, corrected for its size, and set against HSE06's band edges", "program": "VASP 6.6.1, with our DFT code for the band edges and the permittivity, and pydefect 0.10.1 for the correction", "known_error": "Seven anion vacancies' levels were 0.6 eV from measured ones on average; formation energies were 0.5 eV off for Schottky and Frenkel pairs, nearly all in halides, and a like calculation of neutral oxygen vacancies was 0.8 eV off."}, "notes": ["The remaining notes are on the crystal's structure and ground state.", "The gap in r²SCAN is typically 20 to 30% too narrow, by our tests."], "caution": "Some of these results are doubtful; see the notes after them.", "values": {"host_band_gap_eV": 4.01, "stable_charges": [2, 0], "further_charges_may_be_stable": true, "transition_levels": [{"charges": "+2/0", "above_valence_band_eV": 2.24, "below_conduction_band_eV": 1.77}], "formation_energy_with_fermi_level_at_valence_band_top_eV": {"+2": -3.99, "+1": -1.66, "0": 0.49}, "formation_energy_with_fermi_level_in_mid_gap_eV": 0.02, "growth_for_these_energies": {"favours_the_defect": "most", "chemical_potentials_from_elements_at_0_K_eV": {"O": -3.24}, "in_equilibrium_with": ["solid K₄SnO₃ from the Materials Project"]}, "opposite_growth": {"chemical_potentials_from_elements_at_0_K_eV": {"O": -1.1}, "in_equilibrium_with": ["O₂ gas at 1000 K and 1 bar"], "adds_to_formation_energy_eV": 2.14}, "capture_of_a_carrier": {"charge_before": 0, "captures": "hole", "zero_phonon_line_eV": 2.16, "relaxation_energy_eV": 0.81, "mean_phonon_energy_meV": 47, "huang_rhys_factor": 17.4, "classical_barrier_to_nonradiative_capture_eV": 0.56, "emission_peak_if_radiative_eV": 1.35, "emission_width_at_300_K_eV": 0.54}}, "structure": {"cell": {"a": 6.502, "b": 6.516, "c": 9.736, "alpha": 71.77, "beta": 79.76, "gamma": 67.15}, "sites": [["K", "2i", 0.2224, 0.4604, 0.1157], ["K", "2i", 0.2417, 0.2622, 0.5258], ["K", "2i", 0.2573, 0.9129, 0.3314], ["K", "2i", 0.2746, 0.0112, 0.9409], ["Sn", "2i", 0.2785, 0.6549, 0.7467], ["O", "2i", 0.0327, 0.7964, 0.8787], ["O", "2i", 0.1324, 0.66, 0.585], ["O", "2i", 0.4641, 0.3419, 0.8544], ["O", "2i", 0.4679, 0.8468, 0.6921]], "relaxed_in": "r²SCAN", "starting_structure": "a measured one from the Crystallography Open Database"}, "ground_state": {"method": "r²SCAN", "program": "our DFT code", "energy_above_hull_meV_per_atom": 0, "magnetic_order": "none"}, "notes_on_the_results": {"notes": ["Charges from +2 to 0 were calculated, in a supercell of 54 atoms whose images lie 10.7 Å apart. There, at one mean-value k-point, away from Γ, VASP relaxed eight defect structures with PBEsol, and then, with r²SCAN, the best at each charge that the defect held. A relaxation stops, often at its first step in the second functional, once it is predicted to gain under 4 meV more in the first or 8 meV in the second, and that gain is counted. One that runs out of steps may have up to 50 meV left. The size correction (after Kumagai and Oba) uses a static permittivity of 6.7 to 8.1 by axis. Of three sites it is on the one that is lowest at a charge of +2, by 1.32 and 1.36 eV in PBEsol. Its other charges were started only there, and on another site its levels may differ. Of the four sites that O has, only three were calculated.", "Aligned by the mean electrostatic potential, HSE06's valence-band top lies 0.77 eV below r²SCAN's, and its conduction-band bottom 0.29 eV above r²SCAN's, whose gap is 2.96 eV with the supercell's settings. These values leave out spin–orbit coupling, which hardly changes the ground state's gap. Unless it is said below, a deep level stays put while those edges move, so its depth changes by that edge's shift.", "The level (+2/0) takes more than one electron at once, but there the charge +1 lies 0.08 eV higher, so near that a negative U isn't shown.", "At a charge of +2, one O atom nearby moves 2.4 Å, and then has 1 Sn at 1.95 Å and 3 K at 2.65 to 2.74 Å, while one other O atom moves 2.3 Å towards the site. At a charge of 0, its nearest Sn (at first 1.98 Å away) moves about 0.3 Å inwards.", "At a charge of 0 the defect can capture a hole from the valence-band top, which frees 2.16 eV. The atoms then move, by 2.9 amu^½ Å in mass-weighted distance, and give 0.81 eV to phonons, so the emission peaks at 1.35 eV. Of that relaxation, 0.39 eV is the correction for the cell's size, mostly for the ions' polarisation beyond it. The motion and its forces are only those within the cell. By the forces that set off that motion, the phonons' mean energy is 47 meV, and so the Huang–Rhys factor is 17. That makes the band 0.46 eV wide at half its height in the cold, and 0.54 eV at 300 K. The two states' parabolas cross 0.56 eV up, which is the classical barrier to capture without light. Any error in HSE06's gap passes into these energies. This capture is at the level (+1/0), 2.16 eV above the valence-band top and 1.85 eV below the conduction-band bottom. That isn't among the levels above, since the state at a charge of +1 misses being stable by 0.08 eV where it comes nearest. In that state, with one unpaired electron and 86% of the atoms' spin on one Sn and three O, its nearest Sn (at first 1.98 Å away) moves about 0.05 Å inwards. Stiff modes rule the phonons' mean energy, so the Huang–Rhys factor is a lower bound. The hole is taken from its band's edge, though by this method it first traps itself in this crystal, by 0.78 eV, which would lower the zero-phonon line by as much. In our tests in GaN, this method's emission peaks were 0.15 to 0.9 eV too low.", "No run was made at a negative charge, since the search stops where PBEsol shows no level of the defect's own for more electrons, so such a state isn't ruled out.", "O₂ is taken as no richer than at 1000 K and 1 bar, and all else is at 0 K. With the Fermi level less than 1.99 eV above the valence-band top its energy is below zero, so it would form until it had pushed the Fermi level back.", "Only the nearest neighbours are listed, so longer bonds may be left out. HSE06 often makes so wide a gap too narrow, by a few tenths of an eV or, in the widest, by over 2 eV, so levels may lie further from one edge or both than is given, and one just inside the true gap may be missed. The edges' error also passes into the formation energies of charged states, and of those with a shallow or localised carrier."]}, "run_times": {"this_property": ["Our DFT code, r²SCAN single point (18 atoms, 32 k-points): 11 s on 4 vCPUs (AMD EPYC 9R14).", "Our DFT code, HSE06 single point with band energies (18 atoms, 32 k-points, bands at 1 k-point): 6.8 min on 16 vCPUs (AMD EPYC).", "Our DFT code, r²SCAN single point with band energies (18 atoms, 60 k-points, bands at 4 k-points): 9 s on 16 vCPUs (AMD EPYC).", "Our DFT code, r²SCAN DFPT Γ-point phonons, permittivity and Born charges with their ground state (18 atoms, 32 k-points, further k-points of its own for the field's response): 52 s on 16 vCPUs (AMD EPYC).", "pydefect, finite-size charge corrections, 10 runs: 2 to 3 s each on 4 vCPUs (AMD EPYC), summing to 24 s.", "Its runs, timed or not, include those on the perfect crystal, and any on an element, but not those behind its hull of competing phases."]}}